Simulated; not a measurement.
{"formula": "NiInSn", "space_group": "F-43m", "property": "relaxed structure and formation energy", "method": {"name": "r²SCAN", "program": "dft", "known_error": "On alloys and other crystals with few anions or none in our tests, it missed measured formation enthalpies by 0.05 eV per atom and volumes by 1.5% on average. Its competing phases and elements may have used any of our builds. Put on one zero, their energies agreed within 0.13 meV per atom in nine of ten, but about one magnetic run in fifty ended in another state."}, "notes": ["A learned potential took the relaxation's first steps, and DFT finished it. No distortion of lower symmetry was looked for, except any that an order of spins or orbitals brings, so the crystal may be unstable against one.", "The values with spin–orbit coupling rest on a further run, with no atom moved. All the others leave it out.", "The hull is built from a list of measured and predicted phases of these elements, in the same method. Most of those were relaxed by a learned potential and then loosely by DFT, which in a few left the potential's cell as it was.", "In our tests the cohesive energies of 22 transition metals missed by 0.4 eV per atom on average, and a compound carries its elements' errors in proportion.", "The states at the Fermi level are averaged over about 0.1 eV.", "Our list of phases has no other structure of this formula, so none was compared.", "r²SCAN puts grey tin, the reference for Sn, about 0.1 eV per atom too far below white tin, the metal (against the real difference in Mehl et al., arXiv:2010.07168). So a metal's formation energy can be about 0.1 eV too high for each Sn atom, as our fit to measured intermetallics also finds, with a wide scatter. That changes its energy above the hull only where elemental Sn is a competing phase."], "values": {"formation_energy_eV_per_atom": -0.198, "energy_above_hull_meV_per_atom": 0, "cohesive_energy_eV_per_atom": 3.64, "band_gap_eV": 0.0, "states_at_fermi_level_per_eV_per_atom": 0.34, "unenhanced_sommerfeld_coefficient_mJ_per_K2_per_mol_of_atoms": 0.79, "density_g_per_cm3": 8.27, "volume_Å3_per_atom": 19.55, "magnetic_order": "none", "formation_energy_with_spin_orbit_eV_per_atom": -0.198, "band_gap_with_spin_orbit_eV": 0.0, "states_at_fermi_level_with_spin_orbit_per_eV_per_atom": 0.34, "dimensions_of_bonding": 3, "is_polar": false, "nearest_neighbours_Å": {"Ni–In": 2.67, "Ni–Sn": 2.67}, "neighbours": {"Ni": "4 Sn at 2.67 Å and 4 In at 2.67 Å", "In": "4 Ni at 2.67 Å and 6 Sn at 3.08 Å", "Sn": "4 Ni at 2.67 Å and 6 In at 3.08 Å"}, "lowest_mixture_of_other_formulas": [{"formula": "Ni2In3", "space_group": "P-3m1", "share_of_atoms": 0.417, "formation_energy_eV_per_atom": -0.223, "structure_is_from": "the Materials Project"}, {"formula": "Ni2InSn", "space_group": "Pmm2", "share_of_atoms": 0.333, "formation_energy_eV_per_atom": -0.242, "structure_is_from": "our own calculations"}, {"formula": "Sn", "share_of_atoms": 0.25}], "energy_above_that_mixture_meV_per_atom": -25}, "structure": {"cell": {"a": 6.168}, "sites": [["Ni", "4a", 0, 0, 0], ["In", "4c", 0.25, 0.25, 0.25], ["Sn", "4d", 0.75, 0.75, 0.75]], "relaxed_in": "r²SCAN", "before_relaxation": {"source": "a calculated one from the Open Quantum Materials Database", "space_group": "F-43m", "cell": {"a": 6.239}, "sites": [["Ni", "4a", 0, 0, 0], ["In", "4c", 0.25, 0.25, 0.25], ["Sn", "4d", 0.75, 0.75, 0.75]]}}, "notes_on_the_results": {"notes": ["The formation energy is relative to ferromagnetic fcc Ni, tetragonal In and grey Sn.", "The relaxed crystal is itself among the listed phases, one from OQMD.", "No lower state came from starting with parallel spins."]}, "run_times": {"relaxation_and_ground_state": ["The learned potential PET-OMat, first guess at the structure, which DFT may not use (3 atoms): 12 s on 4 vCPUs (AMD EPYC).", "r²SCAN single point, 4 runs (3 atoms): from 4 s (8×8×8 k-mesh, light settings) to 6 s (8×8×8 k-mesh, spin-polarised, light settings) on 4 vCPUs (AMD EPYC), summing to 21 s.", "r²SCAN relaxation, 2 runs (3 atoms): 7 s (9×9×9 k-mesh, 5 steps) and 12 s (15×15×15 k-mesh, 4 steps) on 4 vCPUs (AMD EPYC).", "r²SCAN single point with band energies (3 atoms, 9×9×9 k-mesh, bands at 132 k-points): 8 s on 4 vCPUs (AMD EPYC).", "r²SCAN single point with density of states (3 atoms, 13×13×13 k-mesh): 8 s on 4 vCPUs (AMD EPYC).", "r²SCAN+SOC single point with density of states (3 atoms, 13×13×13 k-mesh): 18 s on 4 vCPUs (AMD EPYC).", "Together these used 5.7 vCPU-minutes."]}}